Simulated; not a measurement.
{"formula": "RbHg(OCN)3", "space_group": "Pnma", "property": "spin–orbit splittings at the band edges", "method": {"name": "r²SCAN with spin–orbit coupling", "program": "dft", "known_error": "In our tests on 11 semiconductors with no atom heavier than tellurium, r²SCAN's split-off energies were typically 5% under the measured ones (in Carrier and Wei, arXiv:cond-mat/0403409), while its gaps are usually too narrow, and its spin splittings have had only one test against measurement (Sakano et al., arXiv:1205.3005)."}, "notes": ["The bands, and so the gap, were made self-consistent with spin–orbit coupling, with no atom moved.", "The crystal has an inversion, which with time reversal keeps every level twofold, so no band's spins are split.", "Coordinates of k are in the reciprocal axes of the conventional cell.", "The remaining notes are on the crystal's structure and ground state.", "The gap in r²SCAN is typically 20 to 30% too narrow, by our tests."], "structure": {"cell": {"a": 10.483, "b": 4.094, "c": 17.985}, "sites": [["Rb", "4c", 0.0855, 0.25, 0.1619], ["Hg", "4c", 0.1474, 0.25, 0.5352], ["C", "4c", 0.1277, 0.25, 0.3745], ["C", "4c", 0.1163, 0.25, 0.6962], ["C", "4c", 0.1269, 0.25, 0.9684], ["O", "4c", 0.0362, 0.25, 0.9277], ["O", "4c", 0.0415, 0.25, 0.7457], ["O", "4c", 0.1869, 0.25, 0.3184], ["N", "4c", 0.0617, 0.25, 0.4295], ["N", "4c", 0.1969, 0.25, 0.6487], ["N", "4c", 0.2164, 0.25, 0.0096]], "relaxed_in": "r²SCAN", "starting_structure": "a calculated one from the Materials Cloud three-dimensional crystals database, as copied in the data set Massive Atomic Diversity"}, "values": {"r²SCAN_gap_without_the_coupling_eV": 3.77, "r²SCAN_gap_with_the_coupling_eV": 3.75, "valence_top_at": "near k = (0.5, 0.29, 0)", "conduction_bottom_at": "Γ", "valence_spin_splitting_meV": 0, "valence_spin_splitting_coefficient_α_eV_Å": 0, "conduction_spin_splitting_meV": 0, "conduction_spin_splitting_coefficient_α_eV_Å": 0}, "ground_state": {"method": "r²SCAN", "program": "dft", "energy_above_hull_meV_per_atom": 188, "magnetic_order": "none"}, "notes_on_the_results": {"notes": ["Without the coupling, neither edge is a threefold level that lies clear of the other bands, so no split-off energy is given."]}, "run_times": {"this_property": ["r²SCAN+SOC single point with band energies (44 atoms, 16 k-points, with a search for the band edges over many further k-points): 40 s on 16 vCPUs (AMD EPYC)."]}}